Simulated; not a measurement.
{"formula": "KPuGeO5", "space_group": "C2/c", "property": "magnetic ground state among collinear orders", "method": {"name": "r²SCAN+U (U = 1 eV on Pu)", "program": "dft", "known_error": "Our tests don't give its error for the magnetic order of a compound of Np or Pu, and it can choose the wrong order, or give one to a crystal that really has none."}, "notes": ["The moments are spins alone, and a site's is that within a sphere whose radius is about 0.4 of its atom's shortest bond.", "A label such as O1 counts that element's sites, in the structure's order.", "The values with spin–orbit coupling rest on a further run, with no atom moved and the spins started along c. All the others leave it out. A small change in an actinide's spin doesn't show that the coupling matters little.", "The moments on plutonium are the spins alone, without the orbital moment, which opposes the spin and is usually as large or larger. The real moments on plutonium, and their order, may be quite different, or they may vanish."], "caution": "Some of these results are doubtful; see the notes after them.", "values": {"magnetic_order": "ferromagnetic", "kind_of_order_is_decided_in_this_method": true, "net_moment_μB_per_formula_unit": 3.0, "magnetisation_T": 0.28, "site_moments_μB": {"Pu": 2.73, "O1": -0.09}, "with_spin_orbit": {"sizes_of_spin_moments_μB": {"Pu": 2.55}, "net_spin_moment_μB_per_formula_unit": 2.85}, "without_it_on_the_same_k_points": {"sizes_of_spin_moments_μB": {"Pu": 2.73}, "net_spin_moment_μB_per_formula_unit": 3.0}, "list_of_orders": [{"order": "parallel spins", "energy_meV_per_magnetic_atom": 0}, {"order": "spins opposed in none of the Pu–Pu pairs at 3.92 Å and 1/4 at 6.03 Å", "energy_meV_per_magnetic_atom": 0.9}, {"order": "spins opposed in none of the Pu–Pu pairs at 3.92 Å and half at 6.03 Å", "energy_meV_per_magnetic_atom": 1.9}, {"order": "spins opposed in none of the Pu–Pu pairs at 3.92 Å and all at 6.03 Å", "energy_meV_per_magnetic_atom": 2.6}, {"order": "spins opposed in all of the Pu–Pu pairs at 3.92 Å and all at 6.03 Å", "energy_meV_per_magnetic_atom": 3.6}]}, "structure": {"cell": {"a": 7.277, "b": 9.614, "c": 7.844, "beta": 115.14}, "sites": [["K", "4e", 0, 0.3355, 0.25], ["Pu", "4a", 0, 0, 0], ["Ge", "4e", 0, 0.6879, 0.25], ["O", "4e", 0, 0.0674, 0.25], ["O", "8f", 0.0932, 0.2069, 0.6197], ["O", "8f", 0.191, 0.424, 0.9028]], "relaxed_in": "r²SCAN+U (U = 1 eV on Pu)", "starting_structure": "a calculated one from the Alexandria database"}, "ground_state": {"method": "r²SCAN+U", "program": "dft", "energy_above_hull_meV_per_atom": 67}, "notes_on_the_results": {"notes": ["By their coarse meshes of k-points, the list's energies can be several meV off.", "The pairs that O bridges at over 140° are Pu–O–Pu at 3.92 Å (143°).", "This is the lowest state found from ten collinear starts. The list's distances and energies, per Pu, are from rougher runs with fewer k-points, on the structure relaxed from parallel spins. With the full k-points, and relaxed only where that promised a gain, the best other state of short period (spins opposed in none of the pairs at 3.92 Å and half at 6.03 Å) lies 1.9 meV per Pu higher. An order that turns over less often, as with two layers up and two down, or unevenly, as with one spin in four, lies closer to parallel spins, at +1.0 meV per Pu with the full k-points, but isn't counted as the best other state. The list leaves out further states, from +3.4 up.", "The electrons with a U may settle in several states, and this is the lowest that a search found in this cell."]}}